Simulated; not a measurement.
{"formula": "Ca4LaZn5", "space_group": "P4/mmm", "property": "optical response and colour of a metal", "method": {"name": "r²SCAN", "program": "dft", "known_error": "In our tests on 21 metals, its reflectance near 633 nm missed the measured one by 4 percentage points in the median, but by 19 to 28 in copper, TiN and AuAl₂, and in an earlier test by 38 in VN."}, "notes": ["The spectrum is that of independent particles, without local fields or spin–orbit coupling. The free electrons' damping isn't calculated, but taken as 0.1 eV. The transitions between bands are smeared by 0.1 eV, and their lifetimes, which would smooth peaks and dips, are left out.", "A reflectance is a flat surface's at normal incidence, and the colour is that of its mirror reflection in daylight. They and ε are means over polarisations. The film is free-standing and has that mean ε, and the sunlight is AM1.5G. The sphere is far smaller than the wavelength, and a value for a range is a mean over photon energy. The dip is the lowest clear local minimum from 390 to 750 nm, and its place is only rough.", "These are the figures of the magnetic order that is given, and can change much with that order. The plasma energy and colour can be far off if the moments are false. r²SCAN misplaces the f levels of La, so the transitions from or to them are unreliable.", "The lowest plasmon is taken as the first energy at which ε₁ rises through zero with an ε₂ under 2, or under 5 if that zero is sharp. The strongest peak of energy loss can lie far higher. Over 8 eV ε₁ often grazes zero, so the plasmon can be many eV wide, and another zero could have counted. Its energy hasn't been tested against measurement."], "caution": "The crystal's structure or ground state is in some doubt; see the notes after the results.", "structure": {"cell": {"a": 3.674, "c": 18.423}, "sites": [["Ca", "2g", 0, 0, 0.2038], ["Ca", "2g", 0, 0, 0.4008], ["La", "1a", 0, 0, 0], ["Zn", "1d", 0.5, 0.5, 0.5], ["Zn", "2h", 0.5, 0.5, 0.1048], ["Zn", "2h", 0.5, 0.5, 0.3034]], "relaxed_in": "r²SCAN", "starting_structure": "a calculated one from the Alexandria database"}, "values": {"unscreened_plasma_energy_of_free_electrons_eV": 4.6, "least_unscreened_plasma_energy_over_polarisations_eV": 3.99, "polarisation_of_plasmon_and_onset": "across c", "lowest_plasmon_eV": 11.54, "interband_onset_eV": null, "reflectance_percent": {"450 nm": 59, "550 nm": 58, "633 nm": 55, "650 nm": 57}, "permittivity_at_633_nm": {"ε1": -4.9, "ε2": 11}, "dip_in_reflectance": {"wavelength_nm": 620, "reflectance_percent": 55}, "interband_ε2": {"0.5 eV": 89, "0.75 eV": 43, "1 eV": 21, "1.25 eV": 15, "1.5 eV": 13, "2 eV": 11, "3 eV": 5.5, "5 eV": 4.0}, "plasmonic_quality_−ε1/ε2_at_633_nm": 0.45, "colour_CIELAB": {"L*": 80, "a*": -1, "b*": -1, "C*": 2}, "sunlight_absorbed_by_an_opaque_piece_percent": 33, "daylight_through_a_10_nm_film_percent": 35, "width_of_hyperbolic_range_eV": 0.0, "absorption_of_a_small_sphere_in_water_um2_per_um3": {"400 to 700 nm": 30, "700 to 1350 nm": 6.1}, "mean_interband_ε2_from_800_to_2500_nm": 31}, "ground_state": {"method": "r²SCAN", "program": "dft", "energy_above_hull_meV_per_atom": 30, "magnetic_order": "ferromagnetic", "kind_of_order_is_decided_in_this_method": false}, "notes_on_the_results": {"notes": ["The free electrons' plasma energy is 4.60 eV (4.9 across c and 4.0 along c). The plasmon is given for light polarised across c, where the crystal conducts best. With the transitions between bands, the lowest plasmon lies at 11.54 eV, where that polarisation's ε₁ rises through zero and ε₂, with the free electrons' part, is 0.26.", "For light polarised across c, the ε₂ of the transitions between bands is already over 1 at 0.3 eV, the lowest energy that is looked at, so no onset is given. A clear window, in which it stays under 1 just above the plasmon, is looked for only where the plasmon lies under 5 eV.", "The absorption of a small sphere of it in water has no strong, clear peak between 0.5 and 5 eV, but rises to 131 μm² per μm³ by 5 eV. The sphere's plasmon needs ε₁ near −3.5 and a small ε₂.", "The remaining notes are on the crystal's structure and ground state.", "The magnetic order is undecided, since a rougher run with opposed spins, which are slight within the atomic spheres, ended near or below parallel spins and wasn't followed up. DFT often gives a metal weak moments that the real one lacks, so this one's may not be real."]}, "run_times": {"this_property": ["r²SCAN single point with independent-particle optics (10 atoms, 392 k-points, 162 bands, k·p interpolation between the k-points, spin-polarised): 87 s on 16 vCPUs (AMD EPYC)."]}}